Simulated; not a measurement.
{"formula": "Li2CuHgF6", "space_group": "P2_1/c", "property": "altermagnetism and spin splitting", "method": {"name": "r²SCAN+U (U = 3 eV on Cu)", "program": "dft", "known_error": "Its classing of a given order agreed with a second analysis for all 137 antiferromagnets in our tests, so it is as sure as the calculated order and structure."}, "notes": ["These values belong to the calculated collinear order, which may well not be the real one, and another order would have others.", "The values leave out spin–orbit coupling.", "The remaining notes are on the crystal's structure and ground state.", "In our tests on five chlorides and bromides, the gap in r²SCAN with a U was up to 1.5 eV too narrow. We have tested no fluoride, whose gap may be several eV too narrow.", "r²SCAN+U can choose the wrong magnetic order, or give one to a crystal that really has none."], "caution": "The crystal's structure or ground state is in some doubt; see the notes after the results.", "values": {"is_altermagnet": false, "largest_spin_moment_within_a_sphere_μB": 0.8, "best_other_order_less_best_altermagnet_meV_per_magnetic_atom": -0.6}, "structure": {"cell": {"a": 5.265, "b": 5.312, "c": 9.473, "beta": 119.97}, "sites": [["Li", "4e", 0.2794, 0.0042, 0.7503], ["Cu", "2a", 0, 0, 0], ["Hg", "2d", 0.5, 0, 0.5], ["F", "4e", 0.0329, 0.1864, 0.4133], ["F", "4e", 0.2438, 0.6385, 0.4217], ["F", "4e", 0.3946, 0.1562, 0.2461]], "relaxed_in": "r²SCAN+U (U = 3 eV on Cu)", "starting_structure": "a calculated one from the Alexandria database"}, "ground_state": {"method": "r²SCAN+U", "program": "dft", "energy_above_hull_meV_per_atom": 46, "magnetic_order": "antiferromagnetic", "kind_of_order_is_decided_in_this_method": false}, "notes_on_the_results": {"notes": ["In the calculated order, spins are opposed in all of the Cu–Cu pairs at 5.27 Å and in all at 5.31 Å. The real crystal's pattern can be another.", "It isn't an altermagnet, since a translation takes one spin's atoms to the other's, which makes the two spins' bands the same at every k-point. Of the orders that were searched, the best altermagnet lies 0.6 meV per Cu higher. That compares the best order of each sort on the structure and k-points of the search's rougher runs, and so leaves out what each gains by relaxing.", "The remaining notes are on the crystal's structure and ground state.", "The magnetic order is undecided, since the lowest states are too close to rank with confidence."]}}